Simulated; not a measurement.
{"series": "NH₂ on the dangling bonds in a stack of Si₂N₂O on Si(001)", "what_changes": "the site", "about": "These values are gathered from the members' own records, and the series may have further members that aren't given here. A pair of members is compared in the methods that have both. The methods disagree on it if two put it in opposite orders, each by more than any stated margin, and it's otherwise too close to tell if one is within that margin. Signs are counted likewise. A percentage is null where the mean size is within the margin. Agreement between methods doesn't show that they're right.", "quantities": [{"quantity": "the binding energy against the free atoms or radicals, in eV, with the Fermi level at mid-gap in Si", "methods_and_checks": ["Plane-wave PAW DFT, with waves that fade out about a cutoff of 510 eV and end at 561, the one k-point (¼, ¼, ¼) and 0.01 eV of Gaussian smearing. The meta-GGA r²SCAN and the screened hybrid HSE06 each relaxed all the atoms, at a fixed lattice. The learned potential PET-MAD proposed the forms. Each defect is in its lowest held charge, and a group such as OH is whole unless a note says otherwise. A layer's band edges are calculated apart, in the same functional on a k-mesh, and lined up by the potential at its inner atoms. They are the bulk material's, and lack a thin layer's confinement, though a monolayer's are those of the lone sheet. A crystal's have r²SCAN's shift from spin–orbit coupling, which nothing else has, and a glass's lie in the tails of its bands. Against 10 measured activation energies of H₂'s reaction with dangling bonds and of the H's loss, with zero-point terms, HSE06 was 0.35 eV off on average (16% of their size). That missed our marks, but beat predicting no change between like cases. The others' mean misses were: HISS 0.36 eV (17%), r²SCAN 0.39 eV (18%). At the Si and Ge of a channel, its barriers counted from H₂ in the gas were on average 0.33 eV too low (21%), and its energies to free an H atom 0.48 eV too high (18%). Some of the measured barriers count from H₂ dissolved in the oxide, which could move that first error by 0.1 eV (6%) either way. Those are all in Si, SiGe, SiC or SiO₂, and no other material's, passivant's or step's energy was checked. r²SCAN's anharmonic X–H stretches were on average 2.6% from 12 measured ones, some of them on free surfaces. That failed our check, as it did no better between like cases than predicting no change. Against 10 measured levels of dangling bonds at Si and SiC under SiO₂, HSE06 was 0.58 eV off on average (28% of the gap). That failed our check, as it did no better between like cases than predicting no change. On Si its +1/0 levels were on average 0.31 eV too low (28%), and its 0/−1 levels 0.13 eV too high (12%). On SiC those of a C adatom over a second-layer C, which may not be the measured centre, were 2.01 eV too high (62%). Against 46 measured levels of main-group defects in bulk crystals, placed in the middle of such stacks' channels, HSE06 gave a value for 43, and was 0.13 eV off on average (7% of the gap). That missed our marks, but beat predicting no change between like cases. Against 24 measured levels of transition metals placed likewise, HSE06 was 0.18 eV off on average (13% of the gap). That passed our check. Against 9 measured levels in insulators, which are less surely assigned, HSE06 gave a value for 7, and was 0.54 eV off on average (8% of the insulator's calculated gap), mostly too low. That missed our marks, but beat predicting no change between like cases. Against 36 measured valence offsets at insulators, HSE06 was 0.73 eV off on average (36% of their size), mostly too low. That missed our marks, but beat predicting no change between like cases. HSE06's isotropic hyperfine couplings were a median of 22% from 9 measured ones. That missed our marks, but beat predicting no change between like cases."], "members": [{"member": "a dangling bond on Si, backed by three Si, at H120, 1.0 Å into the Si from interface 2, Si(001) under Si₂N₂O", "note": "The stack was built round an H atom at this site, so a larger passivant may have less room than one that was there as the insulator grew. In HSE06 the passivant isn't only a cap, as it also bonds to other atoms: in charge 0, Si208. Such a charge's energies aren't those of one bond.", "HSE06": 3.07, "HISS": 3.16, "r²SCAN": 3.07}, {"member": "a dangling bond on Si, backed by two N and one O, at H176, 3.4 Å into the amorphous Si₂N₂O from interface 2, Si(001) under Si₂N₂O", "note": "At mid-gap HSE06 has the charge +1 when bare, and 0 with the passivant. The stack was built round an H atom at this site, so a larger passivant may have less room than one that was there as the insulator grew. In HSE06 the passivant isn't only a cap, as it also bonds to other atoms: in charge 0, Si193. Such a charge's energies aren't those of one bond.", "HSE06": 2.22, "HISS": 2.29, "r²SCAN": 2.51}], "agreement": {"margin": 0.05, "all methods": {"on_each_member's_sign": {"agree": 2, "disagree": 0}, "on_each_pair's_order": {"agree": 1, "disagree": 0}}, "HISS against HSE06": {"on_each_member's_sign": {"agree": 2, "disagree": 0}, "on_each_pair's_order": {"agree": 1, "disagree": 0}, "mean_difference": 0.08, "mean_absolute_difference_as_percent_of_the_mean_size": 3.0, "mean_absolute_difference_in_changes_between_members_as_percent_of_their_mean_size": 2.4}, "r²SCAN against HSE06": {"on_each_member's_sign": {"agree": 2, "disagree": 0}, "on_each_pair's_order": {"agree": 1, "disagree": 0}, "mean_difference": 0.145, "mean_absolute_difference_as_percent_of_the_mean_size": 5.5, "mean_absolute_difference_in_changes_between_members_as_percent_of_their_mean_size": 34.1}}}, {"quantity": "the energy that passivation takes up, in eV, with atoms exchanged with their elements and the Fermi level at mid-gap in Si", "methods_and_checks": ["Plane-wave PAW DFT, with waves that fade out about a cutoff of 510 eV and end at 561, the one k-point (¼, ¼, ¼) and 0.01 eV of Gaussian smearing. The meta-GGA r²SCAN and the screened hybrid HSE06 each relaxed all the atoms, at a fixed lattice. The learned potential PET-MAD proposed the forms. Each defect is in its lowest held charge, and a group such as OH is whole unless a note says otherwise. A layer's band edges are calculated apart, in the same functional on a k-mesh, and lined up by the potential at its inner atoms. They are the bulk material's, and lack a thin layer's confinement, though a monolayer's are those of the lone sheet. A crystal's have r²SCAN's shift from spin–orbit coupling, which nothing else has, and a glass's lie in the tails of its bands. Against 10 measured activation energies of H₂'s reaction with dangling bonds and of the H's loss, with zero-point terms, HSE06 was 0.35 eV off on average (16% of their size). That missed our marks, but beat predicting no change between like cases. The others' mean misses were: HISS 0.36 eV (17%), r²SCAN 0.39 eV (18%). At the Si and Ge of a channel, its barriers counted from H₂ in the gas were on average 0.33 eV too low (21%), and its energies to free an H atom 0.48 eV too high (18%). Some of the measured barriers count from H₂ dissolved in the oxide, which could move that first error by 0.1 eV (6%) either way. Those are all in Si, SiGe, SiC or SiO₂, and no other material's, passivant's or step's energy was checked. r²SCAN's anharmonic X–H stretches were on average 2.6% from 12 measured ones, some of them on free surfaces. That failed our check, as it did no better between like cases than predicting no change. Against 10 measured levels of dangling bonds at Si and SiC under SiO₂, HSE06 was 0.58 eV off on average (28% of the gap). That failed our check, as it did no better between like cases than predicting no change. On Si its +1/0 levels were on average 0.31 eV too low (28%), and its 0/−1 levels 0.13 eV too high (12%). On SiC those of a C adatom over a second-layer C, which may not be the measured centre, were 2.01 eV too high (62%). Against 46 measured levels of main-group defects in bulk crystals, placed in the middle of such stacks' channels, HSE06 gave a value for 43, and was 0.13 eV off on average (7% of the gap). That missed our marks, but beat predicting no change between like cases. Against 24 measured levels of transition metals placed likewise, HSE06 was 0.18 eV off on average (13% of the gap). That passed our check. Against 9 measured levels in insulators, which are less surely assigned, HSE06 gave a value for 7, and was 0.54 eV off on average (8% of the insulator's calculated gap), mostly too low. That missed our marks, but beat predicting no change between like cases. Against 36 measured valence offsets at insulators, HSE06 was 0.73 eV off on average (36% of their size), mostly too low. That missed our marks, but beat predicting no change between like cases. HSE06's isotropic hyperfine couplings were a median of 22% from 9 measured ones. That missed our marks, but beat predicting no change between like cases."], "members": [{"member": "a dangling bond on Si, backed by three Si, at H120, 1.0 Å into the Si from interface 2, Si(001) under Si₂N₂O", "note": "The stack was built round an H atom at this site, so a larger passivant may have less room than one that was there as the insulator grew. In HSE06 the passivant isn't only a cap, as it also bonds to other atoms: in charge 0, Si208. Such a charge's energies aren't those of one bond.", "HSE06": -1.59, "HISS": -1.8, "r²SCAN": -1.59}, {"member": "a dangling bond on Si, backed by two N and one O, at H176, 3.4 Å into the amorphous Si₂N₂O from interface 2, Si(001) under Si₂N₂O", "note": "At mid-gap HSE06 has the charge +1 when bare, and 0 with the passivant. The stack was built round an H atom at this site, so a larger passivant may have less room than one that was there as the insulator grew. In HSE06 the passivant isn't only a cap, as it also bonds to other atoms: in charge 0, Si193. Such a charge's energies aren't those of one bond.", "HSE06": -0.74, "HISS": -0.94, "r²SCAN": -1.03}], "agreement": {"margin": 0.05, "all methods": {"on_each_member's_sign": {"agree": 2, "disagree": 0}, "on_each_pair's_order": {"agree": 1, "disagree": 0}}, "HISS against HSE06": {"on_each_member's_sign": {"agree": 2, "disagree": 0}, "on_each_pair's_order": {"agree": 1, "disagree": 0}, "mean_difference": -0.205, "mean_absolute_difference_as_percent_of_the_mean_size": 17.6, "mean_absolute_difference_in_changes_between_members_as_percent_of_their_mean_size": 1.2}, "r²SCAN against HSE06": {"on_each_member's_sign": {"agree": 2, "disagree": 0}, "on_each_pair's_order": {"agree": 1, "disagree": 0}, "mean_difference": -0.145, "mean_absolute_difference_as_percent_of_the_mean_size": 12.4, "mean_absolute_difference_in_changes_between_members_as_percent_of_their_mean_size": 34.1}}}]}